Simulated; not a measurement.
{"formula": "V3Co5", "space_group": "Cmmm", "property": "magnetic ground state among collinear orders", "method": {"name": "r²SCAN", "program": "dft", "known_error": "On metals of V to Ni other than oxides and halides in our tests, it told rightly whether a magnet has a net moment or is an antiferromagnet in 82 of 96, made strong magnets' net moments 14% too large on average, and gave moments to 13 of 22 that have no magnetic order. Its competing phases and elements may have used any of our builds. Put on one zero, their energies agreed within 0.13 meV per atom in nine of ten, but about one magnetic run in fifty ended in another state."}, "notes": ["The moments are spins alone, and a site's is that within a sphere whose radius is about 0.4 of its atom's shortest bond.", "A label such as V1 counts that element's sites, in the structure's order.", "The polarisation is averaged over about 0.1 eV.", "Moments that are too large can reverse the polarisation's sign, as they do in iron.", "r²SCAN puts the magnetic metals Cr, Fe and Co too low in energy beside many of their compounds, so one that has been made can seem unstable, most of all where that element is among its competing phases.", "In our tests r²SCAN made most magnetic metals' net moments too large, a few by over half. A weak moment can be several times too large, and even a large one may not be real."], "caution": "Some of these results are doubtful; see the notes after them.", "structure": {"cell": {"a": 6.183, "b": 7.501, "c": 3.955}, "sites": [["V", "2a", 0, 0, 0], ["V", "4j", 0, 0.2885, 0.5], ["Co", "2b", 0.5, 0, 0], ["Co", "4e", 0.25, 0.25, 0], ["Co", "4h", 0.2091, 0, 0.5]], "relaxed_in": "r²SCAN", "starting_structure": "a calculated one from the Alexandria database"}, "values": {"magnetic_order": "ferromagnetic", "kind_of_order_is_decided_in_this_method": true, "net_moment_μB_per_formula_unit": 4.62, "magnetisation_T": 0.59, "site_moments_μB": {"V1": 0.25, "V2": 0.16, "Co1": 1.64, "Co2": 1.57, "Co3": -0.23}, "spin_polarisation_at_fermi_level_percent": 61, "list_of_orders": [{"order": "parallel spins", "energy_meV_per_magnetic_atom": 0}, {"order": "spins opposed in half of the Co1–Co2 pairs at 2.43 Å and all of the Co1–Co1 pairs at 3.95 Å (1.6 μB on only 3/5 of the Co)", "energy_meV_per_magnetic_atom": 20}, {"order": "spins opposed in none of the Co1–Co2 pairs at 2.43 Å and all of the Co1–Co1 pairs at 3.95 Å (1.6 μB on only 3/5 of the Co)", "energy_meV_per_magnetic_atom": 25}, {"order": "spins opposed in all of the Co1–Co2 pairs at 2.43 Å and none of the Co1–Co1 pairs at 3.95 Å (1.5 μB on only 3/5 of the Co)", "energy_meV_per_magnetic_atom": 80}]}, "ground_state": {"method": "r²SCAN", "program": "dft", "energy_above_hull_meV_per_atom": 70}, "notes_on_the_results": {"notes": ["By their coarse meshes of k-points, the list's energies can be several meV off.", "Learned potentials relaxed some other structures of this formula and put them higher, and DFT didn't calculate them, so one may still be lower.", "This is the lowest state found from 17 collinear starts. The list's distances and energies, per magnetic atom, are from rougher runs with fewer k-points, on the structure relaxed from parallel spins. With the two compared states relaxed and with the full k-points, the best other state lies 15.3 meV per magnetic atom higher. The list leaves out further states, from +27 up. The atoms that count as magnetic here are 3/5 of the Co."]}}